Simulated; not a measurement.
{"material": "amorphous Sn₄₆In₂₇Zr₂₇ oxide", "nominal_atomic_percent": {"In": 9.42, "O": 65.1, "Sn": 16.06, "Zr": 9.42}, "how_its_cells_were_made": "The learned potential PET-MAD-S 1.6 cooled 6 melts of about 100 atoms (starting temperature 3700 to 4300 K) at 81 to 95 K/ps, with its pressure corrected to DFT's, to 45% of their starting temperature, and then to 300 K in a few ps. VASP, in r²SCAN+rVV10 without spin, then relaxed each glass's atoms and volume at 0 K. Springs kept the hot anions from pairing. So fast a quench leaves more disorder than a real glass has, and the composition may really crystallise or unmix.", "cell": "Number 3 of 6. One cell's values scatter about the glass's.", "atoms_in_the_cell": {"In": 8, "O": 64, "Sn": 16, "Zr": 10}, "structure": {"method": "A learned potential's quench, last relaxed in r²SCAN+rVV10 by our DFT code.", "cubic_cell_side_angstrom": 10.796, "positions_angstrom": {"In": [[8.32, 3.39, 9.78], [4.94, 5.23, 4.91], [6.23, 7.75, 3.18], [8.89, 0.68, 7.86], [2.94, 7.98, 4.95], [10.03, 6.19, 10.17], [1.6, 1.98, 8.12], [0.46, 9.59, 8.92]], "O": [[5.01, 1.46, 5.83], [3.76, 3.1, 0.5], [4.16, 6.66, 6.14], [6.31, 3.49, 4.69], [5.86, 4.3, 7.19], [0.56, 6.99, 1.21], [8.66, 1.87, 0.39], [3.27, 5.55, 8.41], [10.63, 10.48, 7.09], [5.6, 2.97, 2.4], [3.38, 5.68, 0.43], [8.83, 5.1, 8.63], [3.55, 3.7, 5.35], [9.45, 8.52, 5.41], [10.32, 9.36, 1.84], [8.02, 0.99, 5.93], [9.52, 5.97, 5.99], [1.59, 5.72, 4.12], [8.31, 3.51, 2.69], [4.01, 4.96, 2.95], [1.41, 2.54, 10.13], [8.07, 8.64, 3.14], [8.11, 9.43, 7.91], [1.04, 4.61, 6.67], [9.62, 10.66, 9.68], [10.12, 2.51, 8.21], [2.14, 0.02, 8.24], [5.75, 8.82, 1.32], [1.34, 1.99, 6.01], [7.15, 2.04, 8.41], [3.62, 2.81, 8.71], [1.18, 8.33, 3.67], [2.65, 10.68, 2.21], [2.55, 2.4, 3.26], [8.59, 7.41, 0.17], [8.45, 3.63, 6.07], [0.87, 5.28, 9.27], [4.36, 9.33, 6.86], [3.43, 9.06, 0.11], [5.04, 8.08, 9.04], [5.04, 0.58, 3.35], [1.29, 7.54, 6.2], [0.18, 1.74, 1.75], [9.54, 6.19, 3.29], [9.48, 4.47, 0.43], [2.68, 10.17, 5.12], [6.67, 9.59, 5.44], [5.34, 10.77, 8.77], [6.45, 3.27, 10.78], [5.49, 5.65, 9.97], [10.55, 3.73, 4.02], [6.81, 6.08, 4.36], [3.64, 0.71, 10.69], [6.88, 7.2, 7.28], [1.03, 10.51, 0.21], [6.01, 0.81, 0.66], [10.3, 0.14, 4.18], [4.58, 8.73, 3.93], [3.16, 7.61, 2.03], [5.92, 6.33, 1.65], [10.35, 7.54, 8.39], [2.09, 8.21, 8.83], [8.19, 0.48, 2.64], [1.38, 4.17, 1.43]], "Sn": [[7.21, 1.98, 1.78], [8.82, 7.66, 7.1], [9.95, 4.25, 7.22], [6.69, 2.54, 6.46], [4.77, 10.37, 5.12], [2.24, 5.84, 2.17], [1.62, 3.66, 4.8], [0.9, 0.09, 5.48], [8.43, 10.27, 4.46], [4.47, 2.46, 3.99], [1.62, 6.5, 7.84], [6.2, 9.16, 7.6], [10.8, 7.05, 4.69], [3.59, 9.67, 8.94], [9.34, 7.66, 1.92], [10.29, 3.61, 2.0]], "Zr": [[5.18, 4.54, 1.12], [4.73, 7.39, 0.26], [2.6, 4.21, 9.93], [1.63, 9.02, 1.64], [2.16, 1.69, 1.11], [5.26, 5.95, 8.0], [4.6, 10.41, 1.48], [5.12, 1.84, 9.79], [9.87, 0.27, 0.84], [8.25, 4.69, 4.35]]}}, "density": {"method": "The volume that VASP's r²SCAN+rVV10 gave after the learned potential's quench.", "known_error": "It was 4% from the measured density (root mean square) in 45 oxide glasses and dense films.", "g_per_cm3": 6.27}, "thermal_conductivity": {"method": "Calculated by the harmonic theory of Allen and Feldman, in r²SCAN+rVV10 without spin, by our plane-wave PAW DFT code. That relaxed the cell's atoms again at its volume, to 0.003 eV/Å, and found its force constants by perturbation theory, at 500 eV and Γ. They were interpolated to 4×4×4 wavevectors, with the long-ranged forces of the Born charges. A mode's diffusivity sums its couplings to the others by the heat flux, and we gave that sum's delta function a Gaussian's standard deviation of 1.1 meV, which is four spacings of the lower half of the modes. The modes have Bose–Einstein statistics, and the structure is frozen at every temperature. Anharmonicity, the long free paths of sound waves, any electrons' heat and a film's interfaces are left out.", "known_error": "It usually reads low, and it failed its check on films. For about 55 bulk oxide glasses at room temperature, it gave a median 0.8 of the measured value, and 0.65 to 1.1 for eight in ten. About a quarter of those were measured as diffusivities, which we multiplied by our own heat capacities. For 19 oxide and nitride films the median was 0.8 too, but that range was 0.5 to 1.6, and it predicted the changes between one laboratory's films no better than assuming none. In–Zn and In–Ga–Zn oxides read 0.45 to 0.75, and no oxide of Hf or Zr could be checked. Other temperatures are nearly unchecked, and the cold values can be much lower still, as Si₃N₄'s was at 100 K.", "at_300_k_w_per_m_k": 0.844, "along_x_y_and_z_at_300_k_w_per_m_k": [0.812, 0.927, 0.792], "by_temperature_w_per_m_k": {"100 K": 0.437, "150 K": 0.597, "200 K": 0.71, "250 K": 0.789, "300 K": 0.844, "400 K": 0.912, "500 K": 0.949, "600 K": 0.971}}, "dielectric_response": {"method": "Perturbation theory in r²SCAN+rVV10 by our DFT code, on a shifted 2×2×2 mesh, with the ions' part from the harmonic modes at Γ. One soft mode can dominate that part in a cell.", "known_error": "These weren't themselves checked against measurements. In 356 oxide cells both constants were a median 2% above those of a method in VASP, whose static constant erred by about 25% against measured oxides. That one was 1.6 to 1.8 times too high for five of nine films with much La or Zr, and only 0.4 to 0.6 of the four highest measured constants, those of Nb₂O₅, SrTa₂O₆, LaLuO₃ and a bismuth borate.", "electronic_dielectric_constant": 4.4, "static_dielectric_constant": 17.4, "mean_born_charges_e": {"In": 3.38, "O": -2.23, "Sn": 4.14, "Zr": 4.93}}, "run_times": ["r²SCAN+rVV10 relaxation, perturbation theory with a field and Allen–Feldman sums in our DFT code (98 atoms): 588 s on 16 vCPUs (AMD EPYC)."]}